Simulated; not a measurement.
{"title": "H* + H* → H₂(g), at the two atoms of one dimer (Si–H and Si–H) on H-covered Si(001)-2×1, strained by +3.0% in its plane", "sort": "recombinative desorption", "process": "epitaxy on Si from the vapour, or its doping, pretreatment or contamination", "equation": "H* + H* → H₂(g)", "surface": "H-covered Si(001)-2×1, strained by +3.0% in its plane: rows of dimers, eight to a cell. Each dangling bond bears H. The site is the two atoms of one dimer (Si and Si), which each bear H. In the equation, * marks a group on the surface.", "series": [{"series": "recombinative desorption, as the strain changes (reaction: H* + H* → H₂(g); crystal: Si; face: (001)-2×1; cover of the other sites: H; at the two atoms of one dimer (Si–H and Si–H))", "what_changes": "the strain", "here": "strained by +3.0% in its plane"}, {"series": "recombinative desorption, as the cover of the other sites changes (reaction: H* + H* → H₂(g); crystal: Si; face: (001)-2×1; strain: strained by +3.0% in its plane; at the two atoms of one dimer (Si–H and Si–H))", "what_changes": "the cover of the other sites", "here": "H"}, {"series": "recombinative desorption, as the reaction changes (crystal: Si; face: (001)-2×1; cover of the other sites: H; site: the two atoms of one dimer; strain: strained by +3.0% in its plane)", "what_changes": "the reaction", "here": "H* + H* → H₂(g), at the two atoms of one dimer (Si–H and Si–H)"}, {"series": "recombinative desorption, as the site changes (reaction: H* + H* → H₂(g); crystal: Si; face: (001)-2×1; cover of the other sites: H; strain: strained by +3.0% in its plane)", "what_changes": "the site", "here": "at the two atoms of one dimer (Si–H and Si–H)"}], "method": {"slab": "The slab has 7 atomic layers, and was built, before its strain, at the bulk's r²SCAN+rVV10 lattice constants. Its lowest two layers are held, as is the underside's ending of H. The top's reconstruction and cover were chosen, and weren't tested against others. For this record DFT relaxed all but the 64 held atoms of the slab's 160 (Si₁₁₂H₄₈), in a periodic cell of 15.84 by 15.84 Å at 90° (2.51 nm²) that is 22.5 Å high.", "dft": "Plane-wave PAW DFT in our DFT code, with a cutoff of 510 eV (around which the plane waves fade out), the single k-point (0.25, 0.25), Gaussian smearing of 0.02 eV and a dipole correction. Each gas is one molecule in a box, at the same cutoff. Structures were converged on r²SCAN+rVV10's own forces, to 0.03 eV/Å unless a doubt says otherwise, by our optimiser, in which a learned potential only chooses the next point. Each energy is then a single point with a search for lower electronic states, magnetic ones included. The values in HSE06-D3(BJ), rev-vdW-DF2 and RPBE are such single points on r²SCAN+rVV10's structures, and not those methods' own minima or saddles. RPBE has no dispersion term, so can put a state that dispersion binds, as it does a large adsorbed molecule, far too high.", "search": "Paths were searched with the potential PET-MAD (PET-MAD-S 1.6, learned from r²SCAN without spin), with D3(BJ) added. From 3 choices of reacting atoms it relaxed 96 poses with the bonds half made, tried to climb from 3 of them to saddles, and drove the bonds from 10 other starts, and found 13 paths, repeats included. 3 of the lowest paths were then tried in DFT. The record gives one that runs downhill from the gas if there is one, and otherwise the lowest, preferring those without side reactions. Each saddle has a negative curvature in DFT, and was followed down on both sides. A lower path, or another reaction altogether, may exist.", "clusters": "A value “on a cluster” is the slab's in HSE06-D3(BJ), plus the named method's less HSE06-D3(BJ)'s on H14Si9, which is cut from each structure around the reacting atoms, with H on its 12 cut bonds. A gas is its own cluster. Those runs are our DFT code's, all-electron and scalar-relativistic, with the functionals in x2c-TZVPPall with added diffuse functions, and with no counterpoise correction. CCSD(T) is on restricted Hartree–Fock orbitals, with a frozen core and frozen natural orbitals, in x2c-TZVPPall, and MP2 adds the step to x2c-QZVPPall with diffuse functions, without extrapolating. Whatever the cluster leaves out, such as most of a molecule's binding by dispersion, stays the hybrid's. As a test of the cut, the change from r²SCAN+rVV10 to HSE06-D3(BJ) in the barrier differs by 0.02 eV between cluster and slab, or 1% of that value.", "zero_point_terms": "They are harmonic, from the vibrations of 8 atoms at and around the reacting bonds, with all the others held. Each is for r²SCAN+rVV10's own states, and needn't suit a method whose value is between others."}, "known_errors": ["This sort of step missed our check against measurements. Against 6 measured barriers to the desorption of H₂ from Si, Ge and diamond, and of HCl and HBr from Ge, with zero-point terms added and the lowest of our mechanisms for each, r²SCAN+rVV10 was off by 0.33 eV on average (15% of their mean size), and too high in 4. On the same structures the error was 0.34 eV (15%) in HSE06-D3(BJ), 0.43 eV (19%) in rev-vdW-DF2, 0.49 eV (21%) in RPBE. Of 8 differences over 0.3 eV between those cases, r²SCAN+rVV10 had the right sign in 8, and was off by 0.63 eV (39%) on average. Most of the references rest on desorption peaks with an assumed prefactor, and are uncertain by about 15%. The largest misses, on diamond, are each for one mechanism. ", "In 94 random steps of this kind, a second search with two to four times the tries found a path more than 0.1 eV lower, or one with no barrier, in 6, where barriers averaged 1.0 eV. Six slower ones hadn't ended, and neither search can find a mechanism that wasn't among its routes.", "On our structures, mostly of non-metals, VASP's single points repeated 133 of r²SCAN+rVV10's barriers to 0.008 eV on average (1% of their mean size), and 159 reaction energies to 0.012 eV (1%). A finer k-mesh moved such values by under 0.01 eV on average (under 1%), and by 0.17 eV at most.", "Energies are electronic ones, extrapolated to no smearing, with no zero-point, thermal or entropy terms and no spin–orbit coupling. They hold for this slab and coverage, and the slab's size wasn't varied for this case."], "reacting_bonds": {"site_and_mechanism": "the two groups join and leave", "bonds_to_form": ["H159–H160"], "bonds_to_break": ["Si11–H159", "Si12–H160"], "pairs_that_the_search_drew_together": ["Si12–H159"]}, "outcome": "One saddle was found on the path.", "values": [{"quantity": "barrier", "definition": "The energy of the saddle less that of the surface before the step.", "eV": {"r²SCAN+rVV10": 2.67, "CCSD(T) on a cluster": 2.85, "HSE06-D3(BJ)": 2.63, "rev-vdW-DF2": 2.5, "RPBE": 2.52, "ωB97M-V on a cluster": 2.84}, "agreement": "The slab's 3 methods with dispersion span 0.17 eV, or 6% of r²SCAN+rVV10's value.", "zero_point_term_to_add_eV": {"r²SCAN+rVV10": -0.09}}, {"quantity": "reverse barrier", "definition": "The energy of the saddle less that of the path's end.", "eV": {"r²SCAN+rVV10": 0.53, "CCSD(T) on a cluster": 0.79, "HSE06-D3(BJ)": 0.55, "rev-vdW-DF2": 0.61, "RPBE": 0.67, "ωB97M-V on a cluster": 0.62}, "agreement": "The slab's 3 methods with dispersion span 0.08 eV, or 15% of r²SCAN+rVV10's value.", "zero_point_term_to_add_eV": {"r²SCAN+rVV10": 0.02}}, {"quantity": "reaction energy", "definition": "The energy of the products apart less that of the surface before the step. It's negative where the step releases energy. The surface after is the lowest of 3 relaxed forms.", "eV": {"r²SCAN+rVV10": 2.17, "CCSD(T) on a cluster": 2.1, "HSE06-D3(BJ)": 2.14, "rev-vdW-DF2": 1.94, "RPBE": 1.85, "ωB97M-V on a cluster": 2.28}, "agreement": "The slab's 3 methods with dispersion agree on the sign, and span 0.23 eV, or 11% of r²SCAN+rVV10's value. RPBE, without dispersion, has the same sign as r²SCAN+rVV10.", "zero_point_term_to_add_eV": {"r²SCAN+rVV10": -0.16}}, {"quantity": "reaction energy before anything leaves", "definition": "The energy of the path's end less that of the surface before the step.", "eV": {"r²SCAN+rVV10": 2.14, "CCSD(T) on a cluster": 2.06, "HSE06-D3(BJ)": 2.08, "rev-vdW-DF2": 1.89, "RPBE": 1.85, "ωB97M-V on a cluster": 2.22}, "agreement": "The slab's 3 methods with dispersion agree on the sign, and span 0.25 eV, or 12% of r²SCAN+rVV10's value. RPBE, without dispersion, has the same sign as r²SCAN+rVV10.", "zero_point_term_to_add_eV": {"r²SCAN+rVV10": -0.12}}, {"quantity": "desorption energy of what leaves", "definition": "The energy of the products apart less that of the path's end. It includes the surface's relaxation afterwards, and no barrier to it was searched for.", "eV": {"r²SCAN+rVV10": 0.03, "CCSD(T) on a cluster": 0.04, "HSE06-D3(BJ)": 0.06, "rev-vdW-DF2": 0.05, "RPBE": 0.0, "ωB97M-V on a cluster": 0.06}, "agreement": "The slab's 3 methods with dispersion agree on the sign, and span 0.03 eV.", "zero_point_term_to_add_eV": {"r²SCAN+rVV10": -0.04}}], "rate_constants": {"about": "log₁₀ of rates in s⁻¹ over one saddle at one site, by harmonic transition-state theory. Each takes its method's energies, and r²SCAN+rVV10's quantum vibrations of the atoms that the zero-point terms cover, with those under 50 cm⁻¹ raised to that. The spread is that of the methods with dispersion. It isn't the whole error, since tunnelling, other paths, anharmonic motion and the other atoms' entropy are left out. None is given where a barrier is too low for the theory, or from a molecule that the method binds by under 3kT. They haven't been checked against measurements, and aren't rates of growth or etching.", "tables": [{"of": "From the surface before the step over the saddle.", "rates": [{"celsius": 400, "log10_per_second": {"r²SCAN+rVV10": -6.1, "CCSD(T) on a cluster": -7.5, "HSE06-D3(BJ)": -5.8, "rev-vdW-DF2": -4.8, "RPBE": -4.9, "ωB97M-V on a cluster": -7.4}, "spread_in_decades": 2.7}, {"celsius": 600, "log10_per_second": {"r²SCAN+rVV10": -1.6, "CCSD(T) on a cluster": -2.7, "HSE06-D3(BJ)": -1.4, "rev-vdW-DF2": -0.6, "RPBE": -0.7, "ωB97M-V on a cluster": -2.6}, "spread_in_decades": 2.1}, {"celsius": 800, "log10_per_second": {"r²SCAN+rVV10": 1.2, "CCSD(T) on a cluster": 0.4, "HSE06-D3(BJ)": 1.4, "rev-vdW-DF2": 2.0, "RPBE": 1.9, "ωB97M-V on a cluster": 0.4}, "spread_in_decades": 1.6}, {"celsius": 1000, "log10_per_second": {"r²SCAN+rVV10": 3.2, "CCSD(T) on a cluster": 2.4, "HSE06-D3(BJ)": 3.3, "rev-vdW-DF2": 3.9, "RPBE": 3.8, "ωB97M-V on a cluster": 2.5}, "spread_in_decades": 1.5}]}]}, "states": {"about": "All of these are r²SCAN+rVV10's, unless a key names another method. An atom's number is its place in the cell, and a bonded neighbour is any atom within about 1.3 times the sum of the covalent radii, which at a saddle can be a mere contact. Energies count from the surface before the step, with any arriving gas far away. An imaginary wavenumber is from DFT's curvature along a direction that the optimiser's model gave, so its size is a lower limit. Stiff vibrations are the harmonic ones above 1300 cm⁻¹, of the atoms around the reacting bonds alone. Bader's charges are left out where their basins were doubtful, and on a slab with covalent bonds between like atoms, where their signs can mislead. Löwdin's are on another scale, and are too positive by the electrons that their orbitals miss, as their mean shows. A slab's gap and edges are those of the whole thin slab at its k-points, surface states and underside included, so they aren't the material's own. Those points omit Γ, so they can overstate even the slab's gap, and serve only to compare states. Where a molecule has no bound empty level, its LUMO is a state of its box. The dipole is the whole cell's, and is positive where its positive end is on top.", "in_order": [{"state": "the surface before the step", "is": "a minimum", "energy_eV": 0.0, "lengths_Å": {"H159–H160": 3.41, "Si11–H159": 1.49, "Si12–H160": 1.49, "Si12–H159": 3.24}, "stiff_vibrations_per_cm": [2149, 2157], "bonded_neighbours_Å": {"Si11": "H159 1.49, Si23 2.39, Si27 2.39, Si12 2.42", "Si12": "H160 1.49, Si24 2.39, Si28 2.39, Si11 2.42", "H159": "Si11 1.49", "H160": "Si12 1.49"}, "loewdin_charges_e": {"Si11": 0.15, "Si12": 0.15, "H159": -0.04, "H160": -0.04, "mean of all atoms": 0.04}, "gap_eV": {"r²SCAN+rVV10": 1.64, "HSE06-D3(BJ)": 2.09}, "band_edges_from_the_vacuum_eV": {"r²SCAN+rVV10": {"highest_filled": -5.43, "lowest_empty": -3.79}, "HSE06-D3(BJ)": {"highest_filled": -5.67, "lowest_empty": -3.58}}, "dipole_e_Å": 0.14}, {"state": "the path's start", "is": "a minimum", "energy_eV": 0.0, "lengths_Å": {"H159–H160": 3.41, "Si11–H159": 1.49, "Si12–H160": 1.49, "Si12–H159": 3.24}}, {"state": "the saddle", "is": "a saddle", "energy_eV": 2.67, "lengths_Å": {"H159–H160": 0.94, "Si11–H159": 2.14, "Si12–H160": 1.7, "Si12–H159": 1.75}, "angles_deg": {"Si11–H159–H160": 148, "Si12–H160–H159": 77}, "imaginary_wavenumber_per_cm": 764, "stiff_vibrations_per_cm": [1415, 1971], "bonded_neighbours_Å": {"Si11": "Si27 2.41, Si23 2.41, Si12 2.42", "Si12": "H160 1.70, H159 1.75, Si28 2.38, Si24 2.38, Si11 2.42", "H159": "H160 0.94, Si12 1.75", "H160": "H159 0.94, Si12 1.70"}, "loewdin_charges_e": {"Si11": -0.23, "Si12": 0.26, "H159": 0.15, "H160": 0.05, "mean of all atoms": 0.04}, "gap_eV": {"r²SCAN+rVV10": 1.22, "HSE06-D3(BJ)": 1.61}, "dipole_e_Å": 0.18}, {"state": "the path's end", "is": "a minimum", "energy_eV": 2.14, "lengths_Å": {"H159–H160": 0.74, "Si11–H159": 4.48, "Si12–H160": 3.61, "Si12–H159": 3.44}, "stiff_vibrations_per_cm": [4402], "bonded_neighbours_Å": {"Si11": "Si12 2.27, Si23 2.38, Si27 2.38", "Si12": "Si11 2.27, Si24 2.35, Si28 2.35", "H159": "H160 0.74", "H160": "H159 0.74"}, "loewdin_charges_e": {"Si11": -0.12, "Si12": 0.16, "H159": 0.04, "H160": 0.04, "mean of all atoms": 0.04}, "gap_eV": {"r²SCAN+rVV10": 1.03, "HSE06-D3(BJ)": 1.38}, "dipole_e_Å": 0.11}, {"state": "the surface after the step", "is": "a minimum", "bonded_neighbours_Å": {"Si11": "Si12 2.27, Si23 2.38, Si27 2.38", "Si12": "Si11 2.27, Si24 2.35, Si28 2.35"}, "loewdin_charges_e": {"Si11": -0.11, "Si12": 0.15, "mean of all atoms": 0.04}, "gap_eV": {"r²SCAN+rVV10": 1.01, "HSE06-D3(BJ)": 1.36}, "band_edges_from_the_vacuum_eV": {"r²SCAN+rVV10": {"highest_filled": -4.99, "lowest_empty": -3.98}, "HSE06-D3(BJ)": {"highest_filled": -5.14, "lowest_empty": -3.78}}, "dipole_e_Å": 0.11}, {"state": "the leaving gas", "is": "a molecule of H₂", "lengths_Å": {"H159–H160": 0.74}, "stiff_vibrations_per_cm": [4431], "bonded_neighbours_Å": {"H159": "H160 0.74", "H160": "H159 0.74"}, "loewdin_charges_e": {"H159": 0.04, "H160": 0.04, "mean of all atoms": 0.04}, "homo_lumo_gap_eV": {"r²SCAN+rVV10": 10.91, "HSE06-D3(BJ)": 11.49}}]}, "structures": {"about": "Positions in Å of the reacting groups and the atoms that hold them, with the vacuum along +z. The slab is periodic in its plane, so two bonded atoms may be printed a cell apart. The minima and saddles are r²SCAN+rVV10's.", "the path's start": "Si11 8.69 7.92 14.77; Si12 11.11 7.92 14.77; Si23 8.05 5.94 13.60; Si24 11.75 5.94 13.60; Si27 8.05 9.90 13.60; Si28 11.75 9.90 13.60; H159 8.19 7.92 16.18; H160 11.61 7.92 16.18", "the saddle": "Si11 8.56 7.92 14.97; Si12 10.92 7.92 14.44; Si23 8.05 5.99 13.62; Si24 11.75 5.87 13.56; Si27 8.05 9.85 13.62; Si28 11.75 9.97 13.56; H159 10.38 7.92 16.11; H160 11.32 7.92 16.10", "the path's end": "Si11 8.63 7.92 14.83; Si12 10.84 7.92 14.31; Si23 8.05 5.95 13.62; Si24 11.76 5.87 13.59; Si27 8.05 9.89 13.62; Si28 11.76 9.96 13.59; H159 12.28 8.05 17.44; H160 12.99 8.05 17.22"}, "run_times": ["relaxations with the learned potential PET-MAD and D3(BJ) (160 atoms): 37 s on 8 vCPUs (AMD EPYC).", "search for the step's paths with the learned potential PET-MAD and D3(BJ) (160 atoms): 839 s on 16 vCPUs (AMD EPYC).", "r²SCAN+rVV10 relaxation in our DFT code, with the learned potential PET-MAD choosing the steps, 4 runs (158 to 160 atoms): 53 to 99 s each on 16 vCPUs (AMD EPYC).", "r²SCAN+rVV10 single point in our DFT code, with a search for lower electronic states, 8 runs (158 to 160 atoms): 150 to 426 s each on 16 vCPUs (AMD EPYC, Intel Xeon).", "r²SCAN+rVV10 search for saddles and their ends in our DFT code, with the learned potential PET-MAD choosing the steps (160 atoms): 4,532 s on 16 vCPUs (Intel Xeon).", "r²SCAN+rVV10 relaxation of a molecule in our DFT code, with the learned potential PET-MAD choosing the steps (2 atoms): 34 s on 8 vCPUs (Intel Xeon).", "r²SCAN+rVV10 single point of a molecule in our DFT code, with a search for lower electronic states (2 atoms): 22 s on 8 vCPUs (AMD EPYC).", "rev-vdW-DF2 single point of a molecule in our DFT code, with a search for lower electronic states (2 atoms): 15 s on 8 vCPUs (AMD EPYC).", "RPBE single point of a molecule in our DFT code, with a search for lower electronic states (2 atoms): 9 s on 8 vCPUs (AMD EPYC).", "HSE06-D3(BJ) single point of a molecule in our DFT code, with a search for lower electronic states (2 atoms): 16 s on 8 vCPUs (AMD EPYC).", "rev-vdW-DF2 single point in our DFT code, with a search for lower electronic states (160 atoms): 224 s on 16 vCPUs (Intel Xeon).", "RPBE single point in our DFT code, with a search for lower electronic states (160 atoms): 59 s on 16 vCPUs (AMD EPYC).", "HSE06-D3(BJ) single point in our DFT code, with a search for lower electronic states (160 atoms): 27 s on one H200.", "rev-vdW-DF2 single points on 3 structures in our DFT code, with a search for lower electronic states (160 atoms): 324 s on 16 vCPUs (AMD EPYC).", "RPBE single points on 3 structures in our DFT code, with a search for lower electronic states (160 atoms): 930 s on 16 vCPUs (Intel Xeon).", "HSE06-D3(BJ) single points on 3 structures in our DFT code, with a search for lower electronic states (160 atoms): 65 s on one H200.", "r²SCAN+rVV10 force constants by finite differences in our DFT code, 4 runs (158 to 160 atoms): 687 to 840 s each on 16 vCPUs (AMD EPYC, Intel Xeon).", "r²SCAN+rVV10 force constants by finite differences in our DFT code (2 atoms): 29 s on 8 vCPUs (AMD EPYC).", "single points of a molecule or a capped cluster in HSE06-D3(BJ), ωB97M-V, r²SCAN+rVV10, in a triple-zeta basis, in our DFT code, 5 runs (2 to 23 atoms): 7 to 48 s each on 8 vCPUs (AMD EPYC).", "CCSD(T) of a molecule or a capped cluster in a triple-zeta basis, with MP2 in a quadruple-zeta one, in our DFT code, 4 runs (21 to 23 atoms): 117 to 141 s each on 32 vCPUs (AMD EPYC, Intel Xeon).", "CCSD(T) of a molecule or a capped cluster in a triple-zeta basis, with MP2 in a quadruple-zeta one, in our DFT code (2 atoms): 8 s on 8 vCPUs (AMD EPYC)."]}